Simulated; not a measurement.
{"formula": "PdPt14As", "space_group": "Amm2", "property": "plasma frequency and Fermi velocity", "method": {"name": "r²SCAN", "program": "The DFT code and BoltzTraP2 26.3.1", "known_error": "In our tests on 28 metals, its plasma frequencies missed the measured ones by 13% in the median and were mostly too high, most of all in the magnets Fe and FeSn, at 1.7 and 2.6 times the measured."}, "notes": ["BoltzTraP2 interpolated the bands from 7515 irreducible k-points. The sums over the Fermi surface are at 300 K, without spin–orbit coupling. The plasma frequency is Drude's, unscreened. All electrons are taken to have one mean free path λ, which isn't calculated. Correlations that make electrons heavier are left out."], "structure": {"cell": {"a": 9.557, "b": 5.436, "c": 9.552}, "sites": [["Pd", "2a", 0, 0, 0], ["Pt", "2b", 0.5, 0, 0.0103], ["Pt", "2b", 0.5, 0, 0.5104], ["Pt", "4c", 0.2504, 0, 0.2559], ["Pt", "4c", 0.2508, 0, 0.7618], ["Pt", "4d", 0, 0.2483, 0.2521], ["Pt", "4e", 0.5, 0.2499, 0.2604], ["Pt", "8f", 0.247, 0.2465, 0.5085], ["As", "2a", 0, 0, 0.5239]], "relaxed_in": "r²SCAN", "starting_structure": "a calculated one from the Alexandria database"}, "values": {"plasma_frequency_eV": 6.26, "rms_fermi_velocity_1e5_m_per_s": 4.67, "resistivity_times_mean_free_path_1e-16_ohm_m2": 6.44, "lowest_plasma_frequency_eV": 5.65, "highest_plasma_frequency_eV": 6.58, "resistivity_times_mean_free_path_along_best_axis_1e-16_ohm_m2": 5.92, "resistivity_times_mean_free_path_along_worst_axis_1e-16_ohm_m2": 7.64}, "ground_state": {"method": "r²SCAN", "program": "dft", "energy_above_hull_meV_per_atom": 49, "magnetic_order": "none"}, "notes_on_the_results": {"notes": ["The plasma frequency is 6.58 eV along c, 6.50 along b and 5.65 along a, with a root mean square of 6.26. On their own k-mesh, these sums have 1.07 states per eV and atom at the Fermi level.", "The resistivity times λ is 5.92 × 10⁻¹⁶ Ω m² along b, 6.01 along c and 7.64 along a, with a harmonic mean of 6.44."]}, "run_times": {"this_property": ["r²SCAN single point with band energies, 28 runs (16 atoms, 180 k-points): from 51 s (bands at 154 k-points) to 6.9 min (bands at 578 k-points) on 16 vCPUs (Intel Xeon), summing to 69 min.", "BoltzTraP2, band interpolation and Boltzmann transport, 5 runs (16 atoms, 19 bands): from 7 s (65 irreducible k-points) to 69 s (2,778 irreducible k-points) on 4 vCPUs (AMD EPYC), summing to 2.0 min.", "BoltzTraP2, band interpolation and Boltzmann transport (16 atoms, 19 bands, 7,515 irreducible k-points): 4.2 min on 32 vCPUs (AMD EPYC).", "Together these used 21 vCPU-hours."]}}